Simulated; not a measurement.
{"formula": "Sn3WO6", "space_group": "C2/c", "property": "electronic permittivity and Born charges", "method": {"name": "HSE06 perturbation theory, with the ions held, on the structure from r²SCAN+rVV10", "program": "dft", "known_error": "In our tests of HSE06 on 19 crystals without moments, the electronic permittivity was typically 2% from the measured one, and at worst 35% too low."}, "notes": ["Those differ slightly, which adds to the error of any difference between the runs, and can by itself fail a check.", "The indices and the reflectance, at normal incidence, hold well below the gap and above the vibrations, and the polarisability is by Clausius and Mossotti's relation. A single permittivity is a mean over directions, and the single index and the reflectance follow from the mean electronic permittivity. The principal indices are listed lowest first, and the birefringence is their spread.", "Tensors have x along a and y in the plane of a and b, and a Born tensor is that of the atom at its site's listed position, with a row for each direction of the field. An element's sites are numbered in the structure's order.", "The structure's stability wasn't tested in HSE06.", "The values leave out spin–orbit coupling.", "The remaining notes are on the crystal's structure and ground state.", "The gap in r²SCAN+rVV10 is typically 20 to 30% too narrow, by our tests."], "caution": "Some of these results are doubtful; see the notes after them.", "structure": {"cell": {"a": 12.684, "b": 8.04, "c": 13.693, "beta": 111.49}, "sites": [["Sn", "8f", 0.0733, 0.1262, 0.1171], ["Sn", "8f", 0.1624, 0.4364, 0.3721], ["Sn", "8f", 0.1668, 0.1494, 0.8844], ["W", "8f", 0.0792, 0.3689, 0.5913], ["O", "8f", 0.0441, 0.1453, 0.5432], ["O", "8f", 0.0455, 0.4004, 0.0796], ["O", "8f", 0.0634, 0.3568, 0.8799], ["O", "8f", 0.1707, 0.3417, 0.722], ["O", "8f", 0.1869, 0.3926, 0.5307], ["O", "8f", 0.2101, 0.1407, 0.0596]], "relaxed_in": "r²SCAN+rVV10", "starting_structure": "a calculated one from the Materials Project"}, "values": {"electronic_permittivity": 5.36, "refractive_index": 2.31, "principal_refractive_indices": [2.243, 2.334, 2.366], "birefringence": 0.123, "reflectance_below_the_gap": 0.157, "electronic_polarisability_Å3_per_formula_unit": 23.0, "electronic_permittivity_tensor": [[5.37, 0, -0.16], [0, 5.6, 0], [-0.16, 0, 5.1]], "born_charges_e": [{"site": "Sn1", "mean": 3.4, "tensor": [[2.9, 0.09, -0.39], [-0.12, 4.25, -0.28], [-0.11, -0.07, 3.04]]}, {"site": "Sn2", "mean": 2.97, "tensor": [[2.56, 0.04, -0.48], [-0.13, 3.0, -0.09], [-0.43, -0.11, 3.35]]}, {"site": "Sn3", "mean": 3.09, "tensor": [[2.52, -0.64, 0.63], [-0.52, 3.48, -0.16], [-0.04, -0.05, 3.26]]}, {"site": "W", "mean": 6.94, "tensor": [[7.51, 0.4, -1.02], [0.39, 7.23, -0.47], [-0.63, -0.05, 6.09]]}, {"site": "O1", "mean": -2.95, "tensor": [[-1.4, -0.31, -0.45], [-0.37, -4.93, -0.66], [-0.25, -0.64, -2.52]]}, {"site": "O2", "mean": -2.85, "tensor": [[-1.51, -0.14, -0.05], [-0.4, -5.19, -0.09], [-0.24, -0.14, -1.85]]}, {"site": "O3", "mean": -2.66, "tensor": [[-4.17, 0.38, 0.53], [0.4, -2.77, 0.02], [0.64, -0.01, -1.02]]}, {"site": "O4", "mean": -2.37, "tensor": [[-1.37, 0.1, -0.27], [0.12, -1.21, 0.56], [-0.55, 0.36, -4.52]]}, {"site": "O5", "mean": -2.75, "tensor": [[-3.75, -0.61, 1.53], [-0.72, -1.52, 0.49], [1.42, 0.01, -2.99]]}, {"site": "O6", "mean": -2.82, "tensor": [[-3.29, -0.13, -0.04], [-0.04, -2.34, 0.26], [0.2, -0.05, -2.84]]}]}, "ground_state": {"method": "r²SCAN+rVV10", "program": "dft", "energy_above_hull_meV_per_atom": 35, "magnetic_order": "none"}, "notes_on_the_results": {"notes": ["The field's k-mesh was a little too coarse. So HSE06's response is corrected by two thirds of the change that r²SCAN shows from that mesh to a converged one, since HSE06's electronic permittivity changed by about that share in our tests. Uncorrected, the mean electronic permittivity is 5.28.", "Light that passes straight through the layers has indices of 2.316 and 2.366, which differ by 0.049."]}, "run_times": {"this_property": ["HSE06 single point (40 atoms, 9 k-points): 62 s on 16 vCPUs (AMD EPYC).", "HSE06 DFPT permittivity and Born charges with their ground state (40 atoms, 9 k-points): 29 min on 32 vCPUs (AMD EPYC).", "r²SCAN DFPT permittivity and Born charges with their ground state (40 atoms, 9 k-points): 5.8 min on 16 vCPUs (AMD EPYC).", "r²SCAN DFPT permittivity and Born charges with their ground state (40 atoms, 30 k-points, further k-points of its own for the field's response): 68 s on 16 vCPUs (AMD EPYC).", "Together these used 17 vCPU-hours."]}}